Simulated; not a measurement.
{"material": "amorphous SiO₂/largely crystalline HfO₂ with an oxide layer of 50% Al and 50% Dy", "family": "dipole layers between amorphous silica and largely crystalline hafnia", "design": {"dopant": "Al", "codopant": "Dy", "share": 50}, "added_cations_1e14_per_cm2": {"Al": 3.63, "Dy": 3.63}, "method": "Learned potentials made this structure. NEP89 quenched the two films, and PET-MAD relaxed them, and then, with every mass set to 25 u, melted the middle of the stack at 5000 K, held it at 3200 K for 4.5 ps, cooled it to 1400 K in 9 ps and then to 100 K, and relaxed it. r²SCAN in our DFT code at 500 eV (PAW, Γ point, dipole correction) then relaxed it for up to 12 steps, towards 0.12 eV/Å. Atoms tagged 0 stayed where the potentials put them, and those tagged 2 moved as one body. The undoped stacks' and crystalline oxides' values were calculated beforehand in our DFT code, with the same PAW files. A threshold shift is the vacuum step of a blank, which is the same stack with a layer of HfO₂, less this stack's. The learned potential is poor for open 4f shells, so it melted Y in place of Dy, and only the DFT relaxation tells the two apart. There Dy is trivalent, with its 4f electrons held in the core, so their levels are left out of the gap.", "check_against_measurements": "This method missed its check: for six elements, differences between mean shifts were 0.32 V off, where 0.25 was allowed and predicting no change gives 0.44. That supports a large change's direction, and not its size. The other quantities are unchecked. Measured with Al alone, in other stacks: +40 mV for each 10¹⁴/cm² (Suarez-Segovia et al., IEEE Electron Device Letters), and +0.12 V for 0.56 nm of its oxide (Zheng et al., IEEE Transactions on Electron Devices, 2022). Measured with Dy alone, in other stacks: about −0.25 V from a 1 nm cap, of which an unknown share reached the interface (Van Elshocht et al., Journal of Vacuum Science and Technology B 27, 209, 2009).", "limits": "There is no silicon channel, gate metal or fixed charge, and the layer was put at the interface by hand. The potentials have no explicit long-range electrostatics. PET-MAD's energies favour large dipoles more than r²SCAN's do, so it probably exaggerates differences between layers. The slab's free faces can set its gap. The melt's height is fixed by an assumed volume for each oxide, which the added thickness mostly repeats.", "note": "This is one small glass. Its step scatters from glass to glass by 0.6 to 1.2 V, depending on the layer, so only the mean of many is a prediction. A state's shares are as our DFT code divides it among the atoms, and another division would give other shares.", "caution": "Some of these results are doubtful; see the notes after them.", "zero_of_the_shifts": "The blank only adds HfO₂ to HfO₂, which should shift nothing, yet its vacuum step lies 0.26 ± 0.05 V from that of the stack with no layer, for an unknown cause. So the zero of these shifts is unsure by about that much, and those from the blank were mostly more negative than the measured ones. This layer's mean shift is negative from the blank and positive from the stack with no layer, so the calculation doesn't show which way it moves a threshold.", "threshold_shift_of_all_cells_V": {"mean": -0.203, "standard_error": 0.077, "cells": 127, "mean_from_the_stack_with_no_layer": 0.067}, "r2SCAN": {"vacuum_step_hafnia_less_silica_eV": -1.161, "slab_gap_eV": 4.347, "highest_filled_state_shares": {"Si": 0.0, "O": 0.93, "Hf": 0.05, "Dy": 0.01, "Al": 0.01}, "lowest_empty_state_shares": {"Si": 0.0, "O": 0.4, "Hf": 0.6, "Dy": 0.0, "Al": 0.0}, "threshold_shift_V": -0.319, "largest_force_left_eV_per_angstrom": 0.081, "dopants": {"Al": {"effective_coordination_number": 3.98, "oxygen_bond_angstrom": 1.792, "share_of_its_oxygens_on_Si": 0.31, "share_of_its_oxygens_on_Hf": 0.46}, "Dy": {"effective_coordination_number": 5.37, "oxygen_bond_angstrom": 2.256, "share_of_its_oxygens_on_Si": 0.29, "share_of_its_oxygens_on_Hf": 0.71}}, "Si_O_Si_bridges": 44, "oxygens_on_one_Si": 8, "O_O_bonds": 0}, "structure_from_the_learned_potentials": {"cell_angstrom": [10.5, 10.5, 29.0], "elements": "Si O Si O O O O O O Si O O Si O O O Si O O O Si O O O Si O O O O O Si O Si Si Si Si Si Si O O O O O Si Si O O O Si O O Si O Si Si O O Si O Si O O O O Si O O O O O Si O O Hf O O O O O O O O Hf Hf O Hf O O Hf O O O O O O O O O Hf Hf Hf Hf Hf Hf Hf O Hf O O O O O Hf Hf Hf Hf O O O Hf O O O Hf O O O Hf O O O O O Hf Hf O O O O Hf O Hf O O O O O O Dy O O Dy Al O Dy Dy O Al Al O O O O Al", "tags": "00101001100001000111111100000101000011100011011011010110011001000110111021122122111211212121211222121211122111121121221122221122221212211212122111111111111111111111", "positions_angstrom": [[4.132, 8.754, 5.986], [2.688, 8.373, 5.284], [9.069, 9.61, 13.068], [7.721, 10.191, 6.347], [9.897, 8.852, 14.242], [3.812, 10.216, 6.594], [1.936, 1.716, 6.104], [3.913, 2.877, 10.203], [2.867, 8.841, 12.18], [5.612, 3.394, 6.698], [0.353, 2.418, 8.194], [10.269, 0.332, 6.7], [8.254, 7.881, 8.521], [9.354, 2.716, 10.361], [8.756, 3.938, 7.956], [3.432, 5.638, 8.404], [9.342, 2.672, 8.788], [1.529, 1.427, 10.794], [1.683, 6.247, 12.946], [6.027, 1.333, 10.168], [4.119, 8.136, 11.4], [6.384, 3.916, 10.696], [8.477, 3.681, 12.469], [1.474, 6.386, 10.149], [0.407, 1.832, 6.656], [3.043, 1.366, 8.374], [9.001, 9.326, 8.504], [4.945, 4.82, 6.274], [0.233, 7.231, 5.605], [9.94, 6.89, 11.766], [9.237, 6.753, 6.044], [3.601, 7.821, 9.874], [8.638, 3.799, 6.329], [2.546, 6.866, 9.029], [3.883, 5.871, 6.849], [1.753, 7.31, 6.131], [0.809, 6.031, 11.591], [5.185, 0.406, 11.262], [3.704, 0.335, 10.655], [9.83, 2.774, 5.828], [2.514, 5.866, 5.954], [5.71, 3.415, 8.302], [0.12, 2.224, 12.739], [0.875, 0.881, 12.225], [7.04, 8.724, 6.128], [6.115, 4.116, 13.284], [10.164, 10.3, 12.042], [8.46, 1.379, 8.31], [5.505, 2.867, 9.807], [8.107, 8.609, 12.232], [4.424, 7.41, 6.874], [8.376, 7.2, 11.527], [5.634, 8.903, 5.324], [7.118, 4.41, 12.022], [9.879, 3.276, 11.781], [9.16, 6.843, 7.667], [8.917, 5.226, 5.616], [2.941, 1.565, 9.974], [7.977, 7.286, 9.972], [3.354, 1.25, 6.805], [6.888, 8.104, 7.65], [0.352, 4.495, 11.477], [7.098, 3.296, 6.032], [4.581, 2.198, 6.294], [8.854, 0.055, 7.46], [4.343, 9.828, 14.245], [5.391, 9.277, 11.439], [1.863, 7.658, 7.751], [7.443, 6.004, 12.155], [4.413, 6.794, 12.26], [2.87, 9.508, 13.649], [8.114, 7.74, 5.381], [9.127, 1.608, 23.662], [9.201, 6.918, 19.624], [8.029, 5.052, 20.099], [6.318, 1.606, 23.712], [9.128, 5.11, 23.659], [8.047, 8.645, 20.092], [1.388, 3.357, 21.9], [3.884, 8.607, 23.663], [2.616, 8.572, 20.121], [6.28, 7.24, 14.796], [3.877, 7.045, 19.403], [10.422, 10.355, 23.288], [3.322, 4.04, 17.556], [7.06, 1.576, 18.166], [3.878, 1.613, 23.658], [8.374, 3.477, 17.958], [7.756, 1.608, 22.189], [7.392, 1.531, 16.235], [3.919, 6.856, 21.703], [0.086, 1.452, 19.741], [9.134, 8.609, 23.662], [5.936, 4.717, 16.544], [10.492, 5.37, 19.419], [3.875, 5.111, 23.663], [6.317, 5.106, 23.713], [3.913, 3.364, 21.703], [6.71, 5.381, 14.844], [5.172, 6.857, 23.289], [4.7, 8.083, 15.602], [2.507, 5.108, 22.187], [9.655, 3.223, 19.613], [1.536, 5.076, 18.086], [6.798, 4.972, 18.462], [6.638, 3.358, 21.899], [10.425, 6.857, 23.284], [2.16, 7.018, 18.032], [5.606, 0.327, 18.625], [8.073, 1.658, 19.996], [0.35, 8.834, 16.723], [9.164, 3.356, 21.705], [9.755, 3.692, 16.33], [4.018, 3.503, 19.541], [7.755, 5.108, 22.188], [3.846, 10.264, 19.512], [9.167, 10.356, 21.705], [1.069, 5.108, 23.71], [7.826, 6.74, 18.119], [9.504, 10.32, 19.69], [1.068, 1.606, 23.716], [6.324, 8.609, 23.714], [6.642, 10.356, 21.896], [5.168, 3.358, 23.286], [3.989, 5.578, 14.927], [8.122, 0.116, 13.925], [6.643, 6.859, 21.902], [5.175, 10.356, 23.287], [1.392, 10.358, 21.9], [3.918, 10.354, 21.706], [2.685, 5.054, 19.948], [9.168, 6.859, 21.702], [5.812, 3.085, 18.744], [2.511, 8.609, 22.189], [2.504, 1.608, 22.189], [5.109, 8.561, 19.775], [0.615, 5.318, 16.264], [1.394, 6.859, 21.894], [0.446, 3.358, 18.007], [10.418, 3.356, 23.289], [8.428, 10.364, 17.985], [7.76, 8.608, 22.19], [1.075, 8.606, 23.712], [3.194, 1.707, 19.948], [3.403, 3.981, 12.726], [0.024, 8.566, 19.322], [5.986, 9.465, 16.211], [2.701, 9.889, 17.98], [6.595, 8.729, 18.234], [2.565, 8.334, 14.785], [5.193, 5.416, 19.524], [9.413, 0.049, 15.893], [1.437, 8.676, 18.152], [5.247, 1.373, 12.629], [6.078, 0.648, 14.775], [0.665, 7.351, 15.19], [10.202, 1.98, 15.647], [3.39, 5.645, 13.188], [4.619, 2.964, 13.303], [1.891, 0.317, 13.396], [4.799, 7.383, 17.481], [4.641, 2.697, 15.052], [8.538, 4.942, 15.254], [4.268, 4.159, 16.033]]}, "structure_after_r2SCAN": {"cell_angstrom": [10.5, 10.5, 29.0], "elements": "Si O Si O O O O O O Si O O Si O O O Si O O O Si O O O Si O O O O O Si O Si Si Si Si Si Si O O O O O Si Si O O O Si O O Si O Si Si O O Si O Si O O O O Si O O O O O Si O O Hf O O O O O O O O Hf Hf O Hf O O Hf O O O O O O O O O Hf Hf Hf Hf Hf Hf Hf O Hf O O O O O Hf Hf Hf Hf O O O Hf O O O Hf O O O Hf O O O O O Hf Hf O O O O Hf O Hf O O O O O O Dy O O Dy Al O Dy Dy O Al Al O O O O Al", "tags": "00101001100001000111111100000101000011100011011011010110011001000110111021122122111211212121211222121211122111121121221122221122221212211212122111111111111111111111", "positions_angstrom": [[4.132, 8.754, 5.986], [2.688, 8.373, 5.284], [8.943, 9.824, 12.95], [7.721, 10.191, 6.347], [9.77, 9.144, 14.16], [3.812, 10.216, 6.594], [1.936, 1.716, 6.104], [3.862, 2.985, 10.156], [2.813, 8.944, 12.084], [5.612, 3.394, 6.698], [0.353, 2.418, 8.194], [10.269, 0.332, 6.7], [8.254, 7.881, 8.521], [9.324, 2.772, 10.354], [8.756, 3.938, 7.956], [3.432, 5.638, 8.404], [9.342, 2.672, 8.788], [1.444, 1.551, 10.694], [1.644, 6.418, 12.904], [5.984, 1.418, 10.149], [4.092, 8.261, 11.327], [6.337, 4.028, 10.667], [8.41, 3.771, 12.435], [1.456, 6.427, 10.136], [0.407, 1.832, 6.656], [3.043, 1.366, 8.374], [9.001, 9.326, 8.504], [4.945, 4.82, 6.274], [0.233, 7.231, 5.605], [9.906, 7.029, 11.745], [9.237, 6.753, 6.044], [3.593, 7.876, 9.814], [8.638, 3.799, 6.329], [2.546, 6.866, 9.029], [3.883, 5.871, 6.849], [1.753, 7.31, 6.131], [0.763, 6.144, 11.579], [5.13, 0.544, 11.262], [3.626, 0.485, 10.719], [9.83, 2.774, 5.828], [2.514, 5.866, 5.954], [5.71, 3.415, 8.302], [0.078, 2.332, 12.7], [0.786, 1.0, 12.109], [7.04, 8.724, 6.128], [6.053, 4.264, 13.247], [10.054, 10.449, 11.895], [8.46, 1.379, 8.31], [5.464, 2.948, 9.808], [8.031, 8.734, 12.164], [4.424, 7.41, 6.874], [8.338, 7.307, 11.52], [5.634, 8.903, 5.324], [7.062, 4.515, 11.998], [9.819, 3.381, 11.761], [9.16, 6.843, 7.667], [8.917, 5.226, 5.616], [2.89, 1.671, 9.946], [7.949, 7.286, 9.963], [3.354, 1.25, 6.805], [6.888, 8.104, 7.65], [0.269, 4.618, 11.481], [7.098, 3.296, 6.032], [4.581, 2.198, 6.294], [8.854, 0.055, 7.46], [4.303, 10.054, 14.064], [5.343, 9.413, 11.373], [1.863, 7.658, 7.751], [7.407, 6.115, 12.185], [4.41, 6.939, 12.195], [2.829, 9.683, 13.519], [8.114, 7.74, 5.381], [9.085, 2.109, 23.472], [9.17, 7.403, 19.439], [7.985, 5.54, 19.907], [6.276, 2.106, 23.522], [9.086, 5.611, 23.47], [8.007, 9.133, 19.906], [1.346, 3.858, 21.711], [3.841, 9.107, 23.473], [2.551, 9.063, 19.907], [6.248, 7.579, 14.649], [3.836, 7.511, 19.237], [10.38, 10.856, 23.099], [3.288, 4.45, 17.419], [7.015, 2.049, 17.975], [3.836, 2.114, 23.468], [8.317, 3.94, 17.777], [7.713, 2.108, 22.0], [7.336, 1.936, 16.043], [3.877, 7.357, 21.514], [0.037, 1.94, 19.581], [9.091, 9.109, 23.473], [5.933, 5.043, 16.375], [10.455, 5.857, 19.237], [3.833, 5.611, 23.474], [6.275, 5.607, 23.524], [3.87, 3.864, 21.514], [6.661, 5.723, 14.652], [5.13, 7.358, 23.099], [4.675, 8.383, 15.471], [2.464, 5.609, 21.998], [9.591, 3.709, 19.44], [1.507, 5.512, 17.926], [6.74, 5.467, 18.278], [6.596, 3.858, 21.71], [10.382, 7.358, 23.095], [2.121, 7.469, 17.843], [5.552, 0.802, 18.395], [8.027, 2.132, 19.807], [0.311, 9.291, 16.588], [9.122, 3.857, 21.516], [9.71, 4.113, 16.176], [3.998, 3.98, 19.379], [7.712, 5.608, 21.999], [3.8, 10.761, 19.3], [9.125, 10.856, 21.515], [1.026, 5.608, 23.521], [7.807, 7.218, 17.931], [9.461, 10.81, 19.509], [1.025, 2.107, 23.526], [6.282, 9.109, 23.525], [6.599, 10.857, 21.707], [5.125, 3.858, 23.097], [4.0, 5.846, 14.804], [8.011, 0.394, 13.739], [6.601, 7.359, 21.713], [5.133, 10.856, 23.098], [1.349, 10.858, 21.711], [3.875, 10.855, 21.516], [2.648, 5.54, 19.774], [9.125, 7.359, 21.513], [5.791, 3.556, 18.619], [2.468, 9.109, 21.999], [2.462, 2.108, 22.0], [5.046, 9.056, 19.59], [0.575, 5.722, 16.115], [1.352, 7.36, 21.705], [0.399, 3.815, 17.857], [10.376, 3.857, 23.099], [8.376, 10.834, 17.803], [7.717, 9.108, 22.0], [1.032, 9.106, 23.522], [3.154, 2.187, 19.773], [3.338, 4.189, 12.637], [-0.019, 9.05, 19.155], [5.933, 9.801, 16.054], [2.688, 10.346, 17.759], [6.56, 9.19, 18.082], [2.535, 8.565, 14.699], [5.161, 5.883, 19.384], [9.332, 0.448, 15.725], [1.422, 9.138, 18.009], [5.18, 1.599, 12.566], [6.008, 0.962, 14.669], [0.586, 7.731, 15.129], [10.124, 2.387, 15.521], [3.344, 5.844, 13.114], [4.533, 3.179, 13.245], [1.801, 0.438, 13.268], [4.826, 7.719, 17.36], [4.546, 2.94, 14.995], [8.495, 5.348, 15.085], [4.261, 4.452, 15.919]]}, "notes_on_the_results": {"known_limit": "Where our DFT code holds a lanthanide's 4f shell in the core, it uses pslibrary's PAW files with an added f projector. That projector was set by agreement with VASP, so a repeat in VASP isn't wholly independent. "}, "run_times": ["melt and quench of 2 cells with the learned potential PET-MAD, 64 runs (164 atoms): 2,225 to 6,183 s each on 4 vCPUs (AMD EPYC, Intel Xeon).", "r²SCAN relaxation in our DFT code, 128 runs (164 atoms): 113 to 864 s each on 16 vCPUs (AMD EPYC, Intel Xeon).", "HSE06 single point in our DFT code, 4 runs (164 atoms): 510 to 821 s each on 16 vCPUs (AMD EPYC, Intel Xeon)."]}